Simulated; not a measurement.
{"formula": "BiGaIr2S6", "space_group": "P2_1/m", "property": "point defect", "of": {"defect": "Bi on Ir's site", "site": ["Ir", "2e", 0.4572, 0.25, 0.3532]}, "method": {"name": "HSE06 supercell at one k-point, with the atoms held where r²SCAN left them after a search in PBEsol, and corrected for its size", "program": "VASP 6.6.1, with our DFT code for the band gap and the permittivities, and pydefect 0.10.1 for the correction"}, "notes": ["Charges from +2 to 0 were calculated, in a supercell of 60 atoms whose images lie 10.6 Å apart. There, at one mean-value k-point, away from Γ, VASP relaxed eleven defect structures with PBEsol, and then, with r²SCAN, the best at each charge that the defect held. A relaxation stops, often at its first step in the second functional, once it is predicted to gain under 4 meV more in the first or 8 meV in the second, and that gain is counted. One that runs out of steps may have up to 50 meV left. The size correction (after Kumagai and Oba) uses a static permittivity of 13 to 26 by axis. Of two sites it is on the one that is lowest at a charge of +2, by 0.06 eV in PBEsol. Its other charges were started only there, and on another site its levels may differ.", "Only the nearest neighbours are listed, so longer bonds may be left out."], "caution": "Some of these results are doubtful; see the notes after them.", "values": {"host_band_gap_eV": 1.65, "stable_charges": [2, 1, 0], "further_charges_may_be_stable": true, "transition_levels": [{"charges": "+2/+1", "above_valence_band_eV": 0.24, "below_conduction_band_eV": 1.4}, {"charges": "+1/0", "above_valence_band_eV": 0.53, "below_conduction_band_eV": 1.12}]}, "structure": {"cell": {"a": 10.56, "b": 3.683, "c": 11.565, "beta": 116.24}, "sites": [["Bi", "2e", 0.0995, 0.25, 0.372], ["Ga", "2e", 0.6623, 0.25, 0.9211], ["Ir", "2e", 0.2516, 0.25, 0.7526], ["Ir", "2e", 0.4572, 0.25, 0.3532], ["S", "2e", 0.0499, 0.25, 0.7963], ["S", "2e", 0.2537, 0.25, 0.1446], ["S", "2e", 0.4587, 0.25, 0.7228], ["S", "2e", 0.6322, 0.25, 0.5699], ["S", "2e", 0.6399, 0.25, 0.107], ["S", "2e", 0.8554, 0.25, 0.3917]], "relaxed_in": "r²SCAN", "starting_structure": "a calculated one from the Open Quantum Materials Database"}, "ground_state": {"method": "r²SCAN", "program": "our DFT code", "energy_above_hull_meV_per_atom": 28, "magnetic_order": "none"}, "notes_on_the_results": {"notes": ["VASP then ran HSE06 on three of the defect's structures and on the perfect cell, with the atoms held. Those are the states that were stable in r²SCAN or might become so, and the hybrid hasn't tested any other charge. The valence-band top is the perfect cell's highest level, moved by r²SCAN's step from its k-point to the true top, and the gap of 1.6 eV is HSE06's by our DFT code. These values leave out spin–orbit coupling, which narrows the ground state's gap by 0.07 eV.", "As the Fermi level rises through the gap, the defect's charge goes from +2 to +1, then 0. (+2/+1) lies 0.24 eV above the valence-band top and 1.40 eV below the conduction-band bottom. (+1/0) lies 0.53 eV above the valence-band top and 1.12 eV below the conduction-band bottom. No negative state was found to be stable in the gap.", "Counting from the valence-band top, the study from r²SCAN's energies, in the same gap, has (+2/+1) at 0.37 eV; (+1/0) at 0.64 eV.", "At a charge of +2, it has 6 S at 2.61 to 2.76 Å, where Ir had 6 S at 2.37 to 2.42 Å. At a charge of +1, with one unpaired electron, it has 6 S at 2.62 to 2.81 Å, where Ir had 6 S at 2.37 to 2.42 Å. At a charge of 0, it has 6 S at 2.64 to 2.84 Å, where Ir had 6 S at 2.37 to 2.42 Å.", "No run was made at a negative charge, since the search stops where PBEsol shows no level of the defect's own for more electrons, so such a state isn't ruled out. That near the valence-band top, and at so high a charge, (+2/+1) may not lie in the gap at all, given the error of the correction for the cell's size.", "The remaining notes are on the crystal's structure and ground state.", "Spin–orbit coupling narrows the gap in r²SCAN little, if at all. In our tests on such compounds of Pb, Bi or Po, that gap was typically 20 to 30% narrower than HSE06's, which may itself be too wide."], "on_the_method": {"known_error": "This sort of defect wasn't checked systematically, but donors' levels deeper than 0.1 eV were 0.3 eV from measured ones on average, and anion vacancies' 0.5 eV."}}, "run_times": {"this_property": ["Our DFT code, r²SCAN single point (20 atoms, 24 k-points): 22 s on 4 vCPUs (AMD EPYC).", "Our DFT code, r²SCAN single point (20 atoms, 100 k-points): 16 s on 16 vCPUs (AMD EPYC).", "Our DFT code, HSE06 single point with band energies (20 atoms, 48 k-points, bands at 4 k-points): 3.1 min on 32 vCPUs (AMD EPYC).", "Our DFT code, r²SCAN single point with band energies (20 atoms, 70 k-points, bands at 4 k-points): 10 s on 16 vCPUs (AMD EPYC).", "Our DFT code, r²SCAN DFPT Γ-point phonons, permittivity and Born charges with their ground state (20 atoms, 70 k-points, further k-points of its own for the field's response): 3.5 min on 16 vCPUs (AMD EPYC).", "pydefect, finite-size charge corrections, 10 runs: 2 to 3 s each on 4 vCPUs (AMD EPYC), summing to 26 s.", "Its runs, timed or not, include those on the perfect crystal, and the semilocal search for the defect's structures."]}}